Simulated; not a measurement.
{"formula": "MnAuTe2", "space_group": "R-3m", "property": "plasma frequency and Fermi velocity", "method": {"name": "r²SCAN+rVV10", "program": "The DFT code and BoltzTraP2 26.3.1", "known_error": "In our tests on 28 metals, its plasma frequencies missed the measured ones by 13% in the median and were mostly too high, most of all in the magnets Fe and FeSn, at 1.7 and 2.6 times the measured."}, "notes": ["BoltzTraP2 interpolated the bands from 1633 irreducible k-points. The sums over the Fermi surface are at 300 K, without spin–orbit coupling. The plasma frequency is Drude's, unscreened. All electrons are taken to have one mean free path λ, which isn't calculated. Correlations that make electrons heavier are left out.", "These are the figures of the magnetic order that is given, and can change much with that order.", "The remaining notes are on the crystal's structure and ground state.", "r²SCAN+rVV10 can give a metal moments that are too large, or that the real one lacks, and can choose the wrong order."], "structure": {"cell": {"a": 4.003, "c": 24.509}, "sites": [["Mn", "3a", 0, 0, 0], ["Au", "3b", 0, 0, 0.5], ["Te", "6c", 0, 0, 0.3953]], "relaxed_in": "r²SCAN+rVV10", "starting_structure": "a calculated one from the Alexandria database"}, "values": {"plasma_frequency_eV": 2.9, "rms_fermi_velocity_1e5_m_per_s": 6.19, "resistivity_times_mean_free_path_1e-16_ohm_m2": 36.9, "lowest_plasma_frequency_eV": 0.38, "highest_plasma_frequency_eV": 3.54, "resistivity_times_mean_free_path_along_best_axis_1e-16_ohm_m2": 24.8, "resistivity_times_mean_free_path_along_worst_axis_1e-16_ohm_m2": null}, "ground_state": {"method": "r²SCAN+rVV10", "program": "dft", "energy_above_hull_meV_per_atom": 116, "magnetic_order": "antiferromagnetic"}, "notes_on_the_results": {"notes": ["The plasma frequency is 3.54 eV in the ab plane and 0.38 along c, with a root mean square of 2.90. On their own k-mesh, these sums have 0.24 states per eV and atom at the Fermi level.", "The resistivity times λ is 24.8 × 10⁻¹⁶ Ω m² in the ab plane and 1500 along c, with a harmonic mean of 36.9. A product of over 999 isn't given as a value, since it is only rough, and the k-mesh's noise can make it far too low."]}, "run_times": {"this_property": ["r²SCAN+rVV10 single point with band energies, 12 runs (8 atoms, 1,323 k-points, spin-polarised): from 33 s (bands at 111 k-points) to 2.4 min (bands at 40 k-points) on 16 vCPUs (Intel Xeon), summing to 16 min.", "BoltzTraP2, band interpolation and Boltzmann transport, 5 runs (8 atoms, 12 bands): from 5 s (40 irreducible k-points) to 16 s (1,633 irreducible k-points) on 4 vCPUs (AMD EPYC), summing to 38 s.", "Together these used 4.3 vCPU-hours."]}}